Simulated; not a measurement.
{"formula": "Rb2NaCoF6", "space_group": "Immm", "property": "dielectric response", "method": {"name": "r²SCAN+U (U = 2.3 eV on Co) finite displacements for the vibrations and the Born charges, by forces and Berry phases, and HSE06 perturbation theory for the electronic permittivity, at 0 K, in its magnetic order", "program": "dft", "known_error": "In our tests of this method on magnetic insulators in which HSE06 gave a value, most of them with a U, the electronic permittivity was typically 5% from the measured one (12 crystals, whose mean errors reached 10%), and the static one typically 7% (15, many measured at room temperature, whose mean errors reached 21%)."}, "notes": ["Perturbation theory here doesn't take r²SCAN with spin, so the electronic permittivity is HSE06's, on the same structure.", "The indices and the reflectance, at normal incidence, hold well below the gap and above the vibrations, and the polarisability is by Clausius and Mossotti's relation. A single permittivity is a mean over directions, and the single index and the reflectance follow from the mean electronic permittivity. The principal indices are listed lowest first, and the birefringence is their spread.", "Tensors have x along a and y in the plane of a and b, and a Born tensor is that of the atom at its site's listed position, with a row for each direction of the field. An element's sites are numbered in the structure's order.", "The listed frequencies are harmonic, at Γ and transverse, with each degenerate set given once. Stability away from Γ wasn't calculated.", "The remaining notes are on the crystal's structure and ground state.", "In our tests on five chlorides and bromides, the gap in r²SCAN with a U was up to 1.5 eV too narrow. We have tested no fluoride, whose gap may be several eV too narrow.", "r²SCAN+U can choose the wrong magnetic order, or give one to a crystal that really has none.", "With a U, an order of the d orbitals can distort a crystal far more than it really does."], "structure": {"cell": {"a": 5.897, "b": 5.955, "c": 8.448}, "sites": [["Rb", "4i", 0, 0, 0.2508], ["Na", "2b", 0, 0.5, 0.5], ["Co", "2d", 0.5, 0, 0.5], ["F", "4j", 0.5, 0, 0.269], ["F", "8n", 0.2262, 0.2697, 0]], "relaxed_in": "r²SCAN+U (U = 2.3 eV on Co)", "starting_structure": "a calculated one from the Materials Project"}, "values": {"static_permittivity": 6.17, "electronic_permittivity": 2.21, "ionic_permittivity": 3.96, "refractive_index": 1.49, "principal_refractive_indices": [1.48, 1.488, 1.49], "birefringence": 0.01, "reflectance_below_the_gap": 0.038, "electronic_polarisability_Å3_per_formula_unit": 10.2, "static_permittivity_tensor": [[6.34, 0, 0], [0, 6.25, 0], [0, 0, 5.91]], "electronic_permittivity_tensor": [[2.22, 0, 0], [0, 2.22, 0], [0, 0, 2.19]], "born_charges_e": [{"site": "Rb", "mean": 1.23, "tensor": [[1.24, 0, 0], [0, 1.23, 0], [0, 0, 1.22]]}, {"site": "Na", "mean": 1.24, "tensor": [[1.25, 0, 0], [0, 1.24, 0], [0, 0, 1.22]]}, {"site": "Co", "mean": 2.9, "tensor": [[3.01, 0, 0], [0, 2.93, 0], [0, 0, 2.77]]}, {"site": "F1", "mean": -1.1, "tensor": [[-0.87, 0, 0], [0, -0.9, 0], [0, 0, -1.52]]}, {"site": "F2", "mean": -1.1, "tensor": [[-1.25, 0.36, 0], [0.36, -1.2, 0], [0, 0, -0.85]]}], "infrared_active_frequencies_cm-1": [110, 113, 114, 175, 177, 213, 214, 215, 277, 278, 286, 448, 467, 484], "permittivity_that_each_adds": [0.67, 0.61, 0.61, 0.03, 0.08, 0.42, 0.42, 0.38, 0.07, 0.06, 0.06, 0.19, 0.19, 0.18], "other_optical_frequencies_cm-1": [91, 94, 94, 95, 96, 102, 170, 186, 241, 251, 266, 371, 521], "highest_polar_longitudinal_frequency_cm-1": 549}, "ground_state": {"method": "r²SCAN+U", "program": "dft", "energy_above_hull_meV_per_atom": 0, "magnetic_order": "antiferromagnetic"}, "notes_on_the_results": {"notes": ["Of the 3.96 that the ions add to the mean permittivity, 0.67 comes from the vibration at 110 cm⁻¹ (kinetic energy 53% Rb, 28% F and 14% Co), 0.61 from that at 114 cm⁻¹ (53% Rb, 28% F and 15% Co) and 0.61 from that at 113 cm⁻¹ (53% Rb, 28% F and 15% Co). The polar vibrations' mean frequency, weighted by what each adds and taken over inverse squares, is 147 cm⁻¹.", "The lowest optical vibration's kinetic energy is 64% Rb and 36% F, and the highest one's 100% F.", "The structure's symmetry forbids piezoelectricity.", "For comparison, the crystal was relaxed again and calculated wholly in PBEsol, with a U of 3.32 eV on Co. Its volume there is 0.6% larger. Its gap on the k-mesh is then 1.98 eV. That gives a mean electronic permittivity of 2.43 and a static one of 7.45, with the lowest vibration at 74 cm⁻¹. That relaxation, and any run in PBEsol with phonons or Berry phases, count in this record's times, but not in its values.", "The remaining notes are on the crystal's structure and ground state.", "The crystal's structure is within 0.1 Å of space group Fm-3m.", "The crystal's relaxation began in space group Fm-3m with 10 atoms in the primitive cell, and didn't keep that symmetry."]}, "run_times": {"this_property": ["r²SCAN+U finite-difference Γ-point phonons with their ground state (20 atoms, 72 k-points, spin-polarised): 3.7 min on 16 vCPUs (AMD EPYC).", "r²SCAN+U single point with Berry-phase polarisation, 15 runs (20 atoms, 100 k-points, spin-polarised): 11 to 52 s each on 16 vCPUs (AMD EPYC), summing to 6.8 min.", "HSE06 single point (20 atoms, 3×3×3 k-mesh, spin-polarised): 2.1 min on 16 vCPUs (AMD EPYC).", "HSE06 DFPT permittivity and Born charges with their ground state (20 atoms, 3×3×3 k-mesh, further k-points of its own for the field's response, spin-polarised): 2.3 min on 32 vCPUs (AMD EPYC).", "PBEsol+U single point, 4 runs (20 atoms, spin-polarised): from 10 s to 19 s (both of those: 24 k-points, light settings) on 4 vCPUs (AMD EPYC), summing to 54 s.", "PBEsol+U search for the lowest filling of the orbitals, 2 runs (20 atoms, 8 k-points, spin-polarised, light settings): 5 to 31 s each on 4 vCPUs (AMD EPYC).", "PBEsol+U relaxation, 2 runs (20 atoms, spin-polarised): 10 s (36 k-points, 6 steps) and 13 s (150 k-points, 2 steps) on 16 vCPUs (AMD EPYC).", "PBEsol+U single point with band energies, 2 runs (20 atoms, 150 k-points, spin-polarised): 12 s (bands at 29 k-points) and 19 s (bands at 72 k-points) on 16 vCPUs (AMD EPYC).", "PBEsol+U DFPT Γ-point phonons, permittivity and Born charges with their ground state (20 atoms, 72 k-points, 288-point k-mesh for the field's response in a reduced basis, spin-polarised): 20 min on 16 vCPUs (AMD EPYC).", "Together these used 10 vCPU-hours."]}}